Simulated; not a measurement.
{"fragment": "RhCl2", "formula": "RhCl2", "face": "RhAl(110)", "about": "Part of a network of reactions for the thermal atomic layer deposition of RhAl on itself. The slab was cut from the crystal at rev-vdW-DF2's lattice (a = 2.990 Å), and is 6.4 Å thick, with its lowest 50% of atoms held and Al and Rh outermost. In rev-vdW-DF2 it had the lowest surface energy of 8 endings of 5 low-index faces that aren't polar, each in its smallest cell, at chemical potentials midway between those of the film's equilibria with its two neighbouring solids. In rev-vdW-DF2's tests of this slab with Cl, CO and an adatom, a finer k-mesh than the energies' moved an energy of adsorption by up to 0.04 eV (2.3%), a wider cell (where the site was the same) by 0.009 eV (0.5%), and more held layers by 0.06 eV (3.7%), where the percentages are of those energies' mean size.", "method": "Plane-wave PAW DFT. rev-vdW-DF2 made the structures and vibrations, from starts that learned potentials proposed, and r²SCAN+rVV10, optB88-vdW and RPBE are single points on those structures. optB88-vdW is close kin to rev-vdW-DF2, so their agreement shows little, and RPBE has no dispersion, so it binds large fragments too weakly. A star marks what is adsorbed. Each fragment is alone in its cell on a clean face, where a film that grows is crowded and rough. Energies are electronic, with no zero-point energy unless they say so. The slab is Al32Rh32, with its lowest 32 atoms held, in a cell of 1.01 nm² by 22.5 Å, with a dipole correction. Its k-mesh is 2×2 shifted for structures and 3×3 for energies, which are extrapolated from a Gaussian smearing of 0.2 eV. Each energy had a search for lower electronic states. rev-vdW-DF2's also tested for a magnet, and the other methods have spin only where it found one. Free molecules and solids were relaxed in rev-vdW-DF2 too, in cells and meshes of their own, and each method has one cutoff for them and the slab. Atoms count as bonded within 1.22 times the sum of their covalent radii plus 0.1 Å, and hollows of different stacking aren't told apart. Wavenumbers are with the slab held still, so by the reduced mass the stretch of a bond to one of its atoms is too low, by up to about half where that atom is much the lighter.", "search": "The learned potential PET-MAD relaxed 112 starts, which were made by docking it at random sites. It then tried 64 changes to the lowest. Another learned potential relaxed 144 more starts. DFT relaxed 5 of the proposed structures.", "known_errors": ["Against 9 binding energies of H, O and small molecules on Ru, Rh and Ir, derived from measurements, the mean absolute error was 0.33 eV (29% of the mean size) in rev-vdW-DF2, 0.49 (43%) in r²SCAN+rVV10, 0.33 (29%) in optB88-vdW and 0.29 (25%) in RPBE. In rev-vdW-DF2, all of them were too strong. RPBE's error is mostly that of NH₃ and two alkanes, which it binds too weakly or not at all. In rev-vdW-DF2, 7 differences between them of over 0.2 eV (0.61 on average) were 25% off, and 100% had the right sign. So rev-vdW-DF2 missed our pass mark (0.2 eV and 25%, with differences under 50% off and 85% right in sign). Trends between faces are barely tested. No measured case had a halogen, a precursor or a large ligand, or was on Mo or a compound.", "In all 26 whole reactions that were checked against tabulated enthalpies (of metal halides, carbonyls and RuO₄), all four methods put the way from the gaseous precursor to the film too far uphill, by a mean 1.6 to 1.9 eV a molecule (47% to 57% of the mean size). Their spread doesn't show this error, and how it's shared among the steps is unknown.", "A random 75 early fragments were searched again, about three times as hard and from another seed. In rev-vdW-DF2 that found a state over 0.1 eV lower (3% of a mean formation energy) in 6 of them, by at most 0.8 eV. The larger ones among them had had about 50 to 65 starts on PET-MAD, where later ones have 112."], "first_starts_that_became_something_else_on_PET-MAD": {"Rh* + 2 Cl*": 13, "RhCl* + Cl*": 11}, "formation_energy_eV": {"reaction": "Rh(solid) + 2 HCl(g) → RhCl2* + H2(g)", "rev-vdW-DF2": -1.64, "r²SCAN+rVV10": -1.85, "optB88-vdW": -1.78, "RPBE": -0.96, "range": "0.89 eV, 57% of their mean size (0.21 eV without RPBE)", "signs": "agree"}, "in_rev-vdW-DF2": {"bonded": "Rh to 2 Al and 2 Rh; Cl to 1 Rh (×2)", "bonds_to_the_slab_Å": {"Rh1–Al(s)": [2.36, 2.36], "Rh1–Rh(s)": [2.81, 2.81], "Cl2–Rh(s)": [2.48], "Cl3–Rh(s)": [2.48]}, "own_bonds_Å": {"Rh1–Cl2": 2.33, "Rh1–Cl3": 2.32}, "bader_charge_e": -1.47, "bader_charges_e": {"Rh1": -0.6, "Cl2": -0.44, "Cl3": -0.44}, "work_function_eV": {"clean": 5.05, "with_it": 5.37}, "d_band_centre_of_the_bonded_atoms_when_clean_eV": -1.61, "largest_move_of_a_slab_atom_Å": 0.11, "wavenumbers_cm-1": "62 66 84 141 168 171 172 262 305", "poses_and_their_eV_above_it_on_the_structures_mesh": [["Rh to 2 Al and 2 Rh; Cl to 1 Rh (×2)", 0.0], ["Rh to 2 Al and 2 Rh; Cl to 1 Al and 1 Rh (×2)", 0.17]], "structure_Å": "Rh1 0.00 0.00 1.68; Cl2 -1.81 1.28 2.38; Cl3 1.81 -1.28 2.38; Al(s) -0.91 -1.29 -0.07; Al(s) 0.91 1.29 -0.07; Rh(s) -1.77 1.25 -0.10; Rh(s) 1.77 -1.25 -0.10"}, "run_times": ["a search for a fragment's poses with the learned potential PET-MAD (67 atoms): 175 s on 16 vCPUs (AMD EPYC).", "relaxations with a learned potential, and not DFT (67 atoms): 17 s on one shared H100.", "rev-vdW-DF2 relaxation of a slab, 6 runs (64 to 67 atoms): 21 to 123 s each on 16 vCPUs (AMD EPYC, Intel Xeon).", "rev-vdW-DF2 single point on a slab, with a search for lower electronic states, 3 runs (64 to 67 atoms): 12 to 139 s each on 16 vCPUs (AMD EPYC).", "r²SCAN+rVV10 single point on a slab, with a search for lower electronic states, 2 runs (64 to 67 atoms): 55 to 215 s each on 16 vCPUs (AMD EPYC, Intel Xeon).", "optB88-vdW single point on a slab, with a search for lower electronic states, 2 runs (64 to 67 atoms): 19 to 25 s each on 16 vCPUs (AMD EPYC).", "RPBE single point on a slab, with a search for lower electronic states, 2 runs (64 to 67 atoms): 16 to 19 s each on 16 vCPUs (AMD EPYC).", "rev-vdW-DF2 force constants of an adsorbate by finite differences in the DFT code (67 atoms): 545 s on 16 vCPUs (Intel Xeon)."]}